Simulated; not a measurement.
{"formula": "Cu2HfAl", "space_group": "P6_3/mmc", "property": "orbital make-up of the electronic states", "method": {"name": "r²SCAN, with Löwdin's projections of the states", "program": "our DFT code", "known_error": "In our tests on 61 crystals, our DFT code and VASP agreed within 0.05 eV on a centre and 1 point on a share nine times in ten, but another choice of orbitals often changes a share by 10 to 60% of itself, and typically moves a centre by 0.1 eV, or by 0.3 for an early metal's d and 0.7 for a metal's p."}, "notes": ["Our DFT code projects the states on free atoms' orbitals, made orthogonal by Löwdin's method, and our own script averages over energy, so counts and shares are approximate.", "A shell's centre is the mean energy of the middle 80% of its filled states, over all its element's atoms, and its marks are the means around their 10% and 90% points. Its count includes its share of the bonds, so a formally empty shell has one too.", "Energies are from the Fermi level, and states are counted down to −12 eV, or −17 for Hf 5d and Al 3p. A shell may have gaps between its marks, so its centre is a mean and needn't be a level. Weight in a distant band can pull a mark far out, and the centre too.", "Densities of states are of both spins, and are converged to about 5%, except beside narrow peaks and in dips. Those at the Fermi level are averaged over about 0.1 eV, so beside a steep edge they take in its tail.", "The rest of the states lies in shells that aren't named, such as most elements' outer s, or in no orbital, as between the atoms. Most metals' empty p shells aren't projected on, so their neighbours' counts and shares take in part of that weight.", "These states are calculated without spin–orbit coupling, which would split Hf 5d."], "structure": {"cell": {"a": 4.174, "c": 7.926}, "sites": [["Cu", "4f", "1/3", "2/3", 0.589], ["Hf", "2c", "1/3", "2/3", 0.25], ["Al", "2a", 0, 0, 0]], "relaxed_in": "r²SCAN", "starting_structure": "a calculated one from the Open Quantum Materials Database"}, "values": {"filled_shells": {"Cu 3d": {"electrons_per_atom": 9.6, "centre_eV": -3.89, "lower_mark_eV": -4.8, "upper_mark_eV": -2.9}, "Hf 5d": {"electrons_per_atom": 3.3, "centre_eV": -2.62, "lower_mark_eV": -5.9, "upper_mark_eV": -0.4}, "Al 3p": {"electrons_per_atom": 2.7, "centre_eV": -3.23, "lower_mark_eV": -6.6, "upper_mark_eV": -0.7}}, "states_at_the_fermi_level_per_eV_per_atom": 0.31, "mean_states_per_eV_per_atom_in_ranges_from_the_fermi_level": {"−1.5 to 0 eV": 0.48, "−0.3 to 0 eV": 0.33, "0 to 0.3 eV": 0.31, "0 to 1.5 eV": 0.31}, "shares_at_the_fermi_level_percent": {"Hf 5d": 52, "Al 3p": 23, "Cu 3d": 14, "the rest": 11}, "states_at_the_fermi_level_per_eV_per_atom_of_its_element": {"Cu 3d": 0.088, "Hf 5d": 0.65, "Al 3p": 0.29}}, "ground_state": {"method": "r²SCAN", "program": "our DFT code", "energy_above_hull_meV_per_atom": 11, "magnetic_order": "none"}, "notes_on_the_results": {"notes": ["Within 1.5 eV of the Fermi level the density of states, per eV and atom and averaged over about 0.1 eV, is highest (0.67) at the upper end of that range. Within 1.5 eV of the Fermi level it is lowest (0.22) at +1.00 eV."]}, "run_times": {"this_property": ["Our DFT code, r²SCAN single point with density of states (8 atoms, 500 k-points, 2,916-point k-mesh for the density of states): 80 s on 4 vCPUs (Intel Xeon)."]}}